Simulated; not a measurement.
{"formula": "RbClF2", "space_group": "P6_3/mmc", "property": "electric field gradients and quadrupole couplings", "method": {"name": "r²SCAN", "program": "dft", "known_error": "In our tests on 74 crystals, 83 quadrupole couplings of various elements lay typically 10% from the measured ones, and within 25% four times in five, though small ones can be far off."}, "notes": ["The gradients are for atoms at rest. Vzz is the tensor's principal value of largest size. A coupling is the size of eQVzz/h, for the isotope's tabulated quadrupole moment Q (Stone, IAEA, INDC(NDS)-0833, 2021).", "The remaining notes are on the crystal's structure and ground state.", "The gap of a halide in r²SCAN is typically 25 to 35% too narrow, by our tests."], "caution": "The crystal's structure or ground state is in some doubt; see the notes after the results.", "values": {"sites": {"Rb": {"Vzz_1e21_V_per_m2": 7.13, "asymmetry": 0.0, "isotope": "87Rb", "quadrupole_coupling_size_MHz": 23.0, "highest_NQR_line_MHz": 11.5}, "Cl": {"Vzz_1e21_V_per_m2": 72.7, "asymmetry": 0.0, "Vzz_axis": "along c (towards a neighbouring F)", "isotope": "35Cl", "quadrupole_coupling_size_MHz": 144, "highest_NQR_line_MHz": 71.9}, "F": {"Vzz_1e21_V_per_m2": 22.2, "asymmetry": 0.0}}}, "structure": {"cell": {"a": 4.633, "c": 11.142}, "sites": [["Rb", "2a", 0, 0, 0], ["Cl", "2c", "1/3", "2/3", 0.25], ["F", "4f", "1/3", "2/3", 0.0821]], "relaxed_in": "r²SCAN", "starting_structure": "a calculated one from the Alexandria database"}, "ground_state": {"method": "r²SCAN", "program": "dft", "energy_above_hull_meV_per_atom": 19, "magnetic_order": "none"}, "notes_on_the_results": {"notes": ["By Löwdin's projections, Cl's p orbital along the axis of Vzz holds 0.79 electrons, and the two across it 1.99 each on average. These counts move charge from anions to cations, so they compare only between sites with like neighbours, and to about 0.03 electron. In our tests such counts followed large changes of a gradient, but not always those of about 10%.", "The remaining notes are on the crystal's structure and ground state.", "The crystal lies 19 meV per atom above another structure of this formula, one from our own calculations in space group R-3m."]}, "run_times": {"this_property": ["r²SCAN single point with electric field gradients (8 atoms, 256 k-points): 10 s on 4 vCPUs (Intel Xeon).", "r²SCAN single point (8 atoms, 256 k-points): 12 s on 4 vCPUs (Intel Xeon).", "Together these used 88 vCPU-seconds."]}}